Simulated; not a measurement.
{"formula": "Cu2MgGeSe4", "space_group": "I-42m", "property": "Seebeck coefficient against doping and temperature", "of": {"carriers": "holes"}, "method": {"name": "Boltzmann equation at a constant relaxation time, on r²SCAN's bands with spin–orbit coupling", "program": "The DFT code and BoltzTraP2 26.3.1", "known_error": "In our tests on 18 doped crystals with gaps under 1 eV in r²SCAN, it missed 76 measured coefficients by 24 μV/K in the median, and nine in ten by under 100."}, "notes": ["BoltzTraP2 interpolated the bands from 151 k-points that symmetry leaves distinct, and misses further points near the edges by about 2 meV.", "The undoped values hang on the gap, and the coefficient above all on the assumption that electrons and holes have the same relaxation time. At 300 K they hold only for a perfect crystal, since a real one's defects can outnumber so few carriers.", "Each mass is that of one parabolic band with as many holes and the same conductivity or Seebeck coefficient. Those are of the holes alone, and count the undoped crystal's own among them.", "The values without an axis are for grains of all orientations side by side.", "While one sign of carrier conducts, the coefficient depends on how the relaxation time changes with energy, and not on its length. The second set of values has scattering in proportion to the density of states, which in doped crystals missed measurements by more, nearly always falling short, and sometimes had the wrong sign.", "Doping only moves the Fermi level in the static crystal's bands, which is crude at 10²¹ per cm³. Phonon drag and polarons are left out, and whether the crystal can be so doped or so heated isn't calculated.", "The remaining notes are on the crystal's structure and ground state.", "r²SCAN puts Cu's and Ag's filled d levels too high, so such a compound's gap is typically 0.6 to 1.1 eV too narrow, and can close."], "caution": "Some of these results are doubtful; see the notes after them.", "values": {"net_doping_per_cm3": [1e+18, 1e+19, 1e+20, 1e+21], "seebeck_coefficient_microvolt_per_K": {"300 K": [533, 340, 173, 71], "600 K": [284, 463, 281, 128], "900 K": [-112, 272, 342, 172]}, "seebeck_coefficient_with_scattering_by_density_of_states_microvolt_per_K": {"300 K": [404, 221, 92, 33], "600 K": [-402, 158, 176, 59], "900 K": [-228, -281, 101, 87]}, "seebeck_coefficient_by_axis_microvolt_per_K": {"a": {"300 K": [529, 337, 171, 72], "600 K": [308, 463, 281, 133], "900 K": [-103, 288, 346, 178]}, "c": {"300 K": [542, 348, 180, 68], "600 K": [229, 463, 281, 118], "900 K": [-131, 234, 332, 157]}}, "conductivity_over_relaxation_time_1e18_per_ohm_m_s": {"300 K": [0.033, 0.33, 3.2, 29], "600 K": [0.048, 0.3, 3.0, 27], "900 K": [0.41, 0.41, 2.7, 25]}, "conductivity_over_relaxation_time_by_axis_1e18_per_ohm_m_s": {"a": {"300 K": [0.036, 0.36, 3.4, 30], "600 K": [0.049, 0.32, 3.1, 29], "900 K": [0.41, 0.42, 2.9, 27]}, "c": {"300 K": [0.027, 0.27, 2.7, 27], "600 K": [0.045, 0.26, 2.6, 24], "900 K": [0.4, 0.37, 2.3, 21]}}, "undoped_seebeck_coefficient_microvolt_per_K": {"300 K": -540, "600 K": -250, "900 K": -151}, "undoped_seebeck_coefficient_with_scattering_by_density_of_states_microvolt_per_K": {"300 K": -704, "600 K": -336, "900 K": -216}, "undoped_seebeck_coefficient_by_axis_microvolt_per_K": {"a": {"300 K": -513, "600 K": -236, "900 K": -145}, "c": {"300 K": -590, "600 K": -276, "900 K": -163}}, "undoped_conductivity_over_relaxation_time_1e18_per_ohm_m_s": {"300 K": 0.00033, "600 K": 0.063, "900 K": 0.44}, "undoped_conductivity_over_relaxation_time_by_axis_1e18_per_ohm_m_s": {"a": {"300 K": 0.00032, "600 K": 0.061, "900 K": 0.44}, "c": {"300 K": 0.00035, "600 K": 0.066, "900 K": 0.44}}, "undoped_carriers_of_each_sign_per_cm3": {"300 K": 1200000000000000.0, "600 K": 3e+17, "900 K": 3.1e+18}, "fermi_level_below_the_valence_band_top_eV": {"300 K": [-0.08, -0.02, 0.06, 0.21], "600 K": [-0.24, -0.12, 0.01, 0.19], "900 K": [-0.33, -0.25, -0.07, 0.15]}, "conductivity_mass_in_electron_masses": {"300 K": [0.85, 0.86, 0.89, 0.98], "600 K": [0.93, 0.93, 0.95, 1.0], "900 K": [1.0, 1.0, 1.1, 1.1]}, "seebeck_mass_in_electron_masses": {"300 K": [1.4, 1.4, 1.6, 2.4], "600 K": [1.9, 1.9, 2.0, 2.5], "900 K": [2.2, 2.2, 2.3, 2.5]}, "highest_power_factor_over_relaxation_time_1e10_W_per_m_K2_s": {"300 K": 14, "600 K": 45, "900 K": 73}, "doping_at_that_power_factor_per_cm3": {"300 K": 1e+21, "600 K": 1e+21, "900 K": 1e+21}, "seebeck_coefficient_at_that_power_factor_microvolt_per_K": {"300 K": 72, "600 K": 128, "900 K": 172}, "with_a_coefficient_of_at_least_100_microvolt_per_K": {"highest_power_factor_over_relaxation_time_1e10_W_per_m_K2_s": {"300 K": 13}, "doping_at_that_power_factor_per_cm3": {"300 K": 4e+20}, "seebeck_coefficient_at_that_power_factor_microvolt_per_K": {"300 K": 101}}, "gap_of_these_bands_eV": 0.42}, "structure": {"cell": {"a": 5.72, "c": 11.06}, "sites": [["Cu", "4d", 0, 0.5, 0.25], ["Mg", "2a", 0, 0, 0], ["Ge", "2b", 0, 0, 0.5], ["Se", "8i", 0.2357, 0.2357, 0.3678]], "relaxed_in": "r²SCAN", "starting_structure": "a calculated one, made by putting other elements into a structure from the Materials Project or the Crystallography Open Database and relaxing it with the learned potential PET-OMat"}, "ground_state": {"method": "r²SCAN", "program": "dft", "energy_above_hull_meV_per_atom": 18, "magnetic_order": "none"}, "notes_on_the_results": {"notes": ["The undoped crystal's own electrons and holes change the coefficient by 10 μV/K or more up to 10¹⁸ per cm³ at 600 K and up to 10¹⁹ at 900 K, and the second set's often at heavier doping and lower temperature too. Those values, of which some even have their sign reversed, hang on the gap, and on giving electrons and holes the same relaxation time. r²SCAN usually makes a gap too narrow. HSE06 gives these bands a gap of 1.15 eV.", "The bands have a gap of 0.42 eV, against a gap of 0.46 eV without spin–orbit coupling.", "Within 0.3 eV of their top, the valence bands have maxima at Γ (one valley), at Γ (one valley, 0.04 eV lower) and at Γ (one valley, 0.18 eV lower).", "The highest power factor is sought among the dopings of 10¹⁷ to 10²¹ per cm³ that give the coefficient the carriers' own sign, and leave the Fermi level within 0.5 eV of the gap. At 600 and 900 K it is still rising at one of those limits. At 300 K its coefficient is under 100 μV/K in size, so the carriers' own conduction of heat would leave a poor thermoelectric."]}, "run_times": {"this_property": ["r²SCAN+SOC single point with band energies, 4 runs (8 atoms, 5×5×5 k-mesh): from 18 s (bands at 27 k-points) to 34 s (bands at 81 k-points) on 16 vCPUs (AMD EPYC), summing to 1.7 min.", "BoltzTraP2, band interpolation and Boltzmann transport (8 atoms, 12 bands, 151 irreducible k-points): 9 s on 4 vCPUs (Intel Xeon).", "BoltzTraP2, band interpolation and search for valleys (8 atoms, 12 bands, 151 irreducible k-points): 9 s on 4 vCPUs (Intel Xeon).", "Together these used 28 vCPU-minutes."]}}